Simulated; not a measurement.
{"formula": "LaCeN2I", "space_group": "P2_1/m", "property": "effective masses", "method": {"name": "r²SCAN+rVV10 without spin–orbit coupling or phonons, as the bare bands' conductivity masses, averaged over each edge's carriers at 300 K", "program": "The DFT code and BoltzTraP2 26.3.1"}, "notes": ["A carrier's mass is the harmonic mean over directions.", "The distance to the next band is the least at one k-point, among the states within 0.1 eV of the edge.", "Spin–orbit coupling on its heavy atoms can change the masses markedly.", "Values are capped at 50 mₑ. A heavier mass is only rough, and the interpolation's noise can make it far too light.", "Coordinates of k are in the reciprocal axes of the conventional cell.", "The remaining notes are on the crystal's structure and ground state.", "The gap in r²SCAN+rVV10 is typically 20 to 30% too narrow, by our tests."], "caution": "Some of these results are doubtful; see the notes after them.", "values": {"electron_mass_mₑ": 12, "electron_masses_by_direction_mₑ": {"at 3° from a": 8.8, "along b": 13, "at 3° from the normal to the ab plane": 15}, "electron_density_of_states_mass_mₑ": 15, "effective_density_of_conduction_states_at_300_K_per_cm3": 1.5e+21, "conduction_bottom_at": "Γ", "distance_to_the_next_conduction_band_eV": 0.0, "hole_mass_mₑ": 1.9, "hole_masses_by_direction_mₑ": {"along b": 0.86, "along c": 2.6, "normal to the bc plane": "over 50"}, "hole_density_of_states_mass_mₑ": 5.6, "effective_density_of_valence_states_at_300_K_per_cm3": 3.4e+20, "valence_top_at": "near k = (0.03, 0.32, −0.49)", "distance_to_the_next_valence_band_eV": 0.14}, "structure": {"cell": {"a": 7.383, "b": 4.227, "c": 8.187, "beta": 106.43}, "sites": [["La", "2e", 0.1599, 0.25, 0.4197], ["Ce", "2e", 0.1354, 0.25, 0.9059], ["N", "2e", 0.9872, 0.25, 0.1109], ["N", "2e", 0.995, 0.25, 0.6363], ["I", "2e", 0.5431, 0.25, 0.2499]], "relaxed_in": "r²SCAN+rVV10", "starting_structure": "a calculated one from the Alexandria database"}, "ground_state": {"method": "r²SCAN+rVV10", "program": "dft", "energy_above_hull_meV_per_atom": 0, "magnetic_order": "none"}, "notes_on_the_results": {"notes": ["Holes, whose edge lies at a point near k = (0.03, 0.32, −0.49): 0.86 mₑ along b, 2.58 along c and 84 normal to the bc plane, with a harmonic mean of 1.92. Their density-of-states mass, with all bands and valleys, is 5.64 mₑ. At the edge's own wavevector, the next band lies 0.36 eV lower. Among the states within 0.1 eV of the edge, that vertical distance falls to about 0.14 eV.", "HSE06 puts the conduction bottom at zone-boundary point k = (0.5, 0.5, 0), so the electrons' masses may differ from these.", "The gap of these bands, 1.51 eV, is well under HSE06's with spin–orbit coupling, 2.59, so their edges may be other states than the real ones, or have other shapes.", "The conduction band may be cerium's 4f, which r²SCAN misplaces."], "on_the_method": {"known_error": "We have no test on bands as narrow as its electrons', whose masses depend strongly on the functional, and whose real carriers often hop as small polarons."}}, "run_times": {"this_property": ["r²SCAN+rVV10 single point with band energies, 6 runs (10 atoms, 36 k-points): from 6 s (bands at 64 k-points) to 23 s (bands at 284 k-points) on 16 vCPUs, summing to 86 s.", "r²SCAN+rVV10 single point with band energies (10 atoms, 36 k-points, bands at 1 k-point): 14 s on 4 vCPUs (Intel Xeon).", "BoltzTraP2, band interpolation and Boltzmann transport (10 atoms, 14 bands, 684 irreducible k-points): 36 s on 4 vCPUs (AMD EPYC).", "Together these used 26 vCPU-minutes."]}}